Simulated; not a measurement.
{"formula": "Hf3Al3C5", "space_group": "P6_3/mmc", "property": "dilute substitutional solute", "of": {"solute": "O", "on_the_site_of": "C"}, "method": {"name": "r²SCAN supercell, relaxed in a fixed cell and corrected for its strain", "program": "dft", "known_error": "In pure non-magnetic metals, plain r²SCAN missed 22 measured heats of solution by 0.13 eV on average and up to 0.5, 32 changes of volume by 0.6 Å³ and up to 3.8, with transition metals' the worst, and 18 bindings with a vacancy by 0.07 eV and up to 0.2, and all three heats at saturation were 0.3 to 0.7 eV too high; no compound was checked."}, "notes": ["One atom of O took the place of one of C in a supercell of 154 atoms that repeats every 8.8 Å, and the atoms were relaxed in the fixed cell. Each of three unlike sites was calculated.", "An element's sites are numbered in the order in which the structure lists them.", "The values leave out spin–orbit coupling."], "caution": "Some of these results are doubtful; see the notes after them.", "values": {"replaces": "C", "site": ["C", "4f", "1/3", "2/3", 0.0497], "heat_of_solution_from_its_element_eV": -3.68, "chemical_potential_of_the_replaced_atom_for_that_heat_from_its_element_eV": -0.57, "heat_of_solution_at_saturation_eV": 1.81, "change_of_volume_Å3_per_solute_atom": -0.8}, "structure": {"cell": {"a": 3.319, "c": 27.392}, "sites": [["Hf", "2a", 0, 0, 0], ["Hf", "4f", "1/3", "2/3", 0.5944], ["Al", "2b", 0, 0, 0.25], ["Al", "4f", "1/3", "2/3", 0.1765], ["C", "2c", "1/3", "2/3", 0.25], ["C", "4e", 0, 0, 0.151], ["C", "4f", "1/3", "2/3", 0.0497]], "relaxed_in": "r²SCAN", "starting_structure": "a calculated one from the Materials Project"}, "ground_state": {"method": "r²SCAN", "program": "dft", "energy_above_hull_meV_per_atom": 0, "magnetic_order": "none"}, "notes_on_the_results": {"notes": ["Its heat of solution on C3 is −3.68 eV, counted from O₂ molecules, so dissolving it gives off heat. That is for the growth of the host that favours the solute most, with a chemical potential, counted from the element at 0 K, of −0.57 eV for C, in equilibrium with solid Hf₄Al₃C₆ (structure by analogy) and solid HfAl₃ from the Materials Project. The heat would be −3.23 eV on C2 and −3.10 eV on C1. At saturation the heat on C3 is 1.81 eV, with chemical potentials, counted from the elements at 0 K, of −5.48 eV for O and −0.57 eV for C, in equilibrium with solid Hf₄Al₃C₆ (structure by analogy), solid HfAl₃ from the Materials Project and solid Al₂O₃ from the Materials Project. That heat depends on how stable solid Hf₄Al₃C₆ really is, for which only a predicted structure was used. The higher the heat at saturation, the less dissolves there. The other elements' sites weren't calculated, and may be cheaper.", "With the O on C3, relaxing moves the nearest atoms: 6 Hf by 0.07 Å outwards. The O ends 0.05 Å off the site, and as nearest neighbours has 6 Hf at 2.32 to 2.45 Å. By the cell's stress and the host's bulk modulus, each atom of O would shrink the crystal by 0.8 Å³, or 7% of a mean atom's volume. This state has no moments, and no run started with one on the solute.", "On C2 the O would change the volume by +1.0 Å³, and has 3 Al at 2.00 Å. On C1 it would change the volume by +0.9 Å³, and has 5 Al at 1.96 to 2.34 Å.", "No site between the atoms was calculated. Each cell was relaxed again after the O had been pushed 0.3 Å off its place, so that no symmetry could hold it. That lowered the cell's energy by 0.22 eV for the lone O on C1, and the results above are for that form. A lower form may still have been missed. Zero-point motion and the entropy of vibrations are left out."]}, "run_times": {"this_property": ["Choice of a supercell, 2 runs: 2 s each on 16 vCPUs (AMD EPYC).", "r²SCAN single point (22 atoms, 1,029 k-points): 1.8 min on 16 vCPUs (AMD EPYC).", "r²SCAN single point, 7 runs: from 2.0 min (22 atoms, 1,029 k-points) to 8.9 min (154 atoms, 147 k-points) on 16 vCPUs (AMD EPYC), summing to 43 min.", "r²SCAN single point, 2 runs (154 atoms, 147 k-points): 14 to 18 min each on 32 vCPUs (Intel Xeon).", "r²SCAN relaxation in a fixed cell, 10 runs (154 atoms, 9 k-points): from 68 s (7 steps) to 5.4 min (9 steps) on 16 vCPUs (AMD EPYC), summing to 25 min.", "Together these used 36 vCPU-hours.", "Its runs, timed or not, include those on the perfect crystal, but not any shared ones behind its elements' energies and its competing phases."]}}